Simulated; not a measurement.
{"formula": "Rb2MnF6", "space_group": "Fm-3m", "property": "shifts of the vibrations at Γ with pressure", "method": {"name": "harmonic modes at Γ, from force constants by displacements in r²SCAN+U, in cells with 2% less and more volume, with the shape and atoms relaxed, in the same magnetic order", "program": "The DFT code, with our own scripts for the modes and their slopes", "known_error": "We haven't tested a magnet's slopes against measurement, but in 14 insulators without moments, half of 62 measured slopes, all under 10 cm⁻¹ per GPa, were met within 0.4."}, "notes": ["A Grüneisen parameter is −d ln ν/d ln V, and a slope is that times the frequency over the bulk modulus, both at zero pressure and 0 K.", "In our tests, two codes' Grüneisen parameters differed by up to 0.15 for lines above 170 cm⁻¹, and mostly by up to 0.4 for those from 90 to 150, and none under 90 was compared. For a line near 90 cm⁻¹ that pressure softens fast, they were −5.9 and −4.4.", "Polar modes are taken at their transverse frequencies.", "The remaining notes are on the crystal's structure and ground state.", "In our tests on five chlorides and bromides, the gap in r²SCAN with a U was up to 1.5 eV too narrow. We have tested no fluoride, whose gap may be several eV too narrow.", "r²SCAN+U can choose the wrong magnetic order, or give one to a crystal that really has none."], "caution": "The crystal's structure or ground state is in some doubt; see the notes after the results.", "structure": {"cell": {"a": 8.472}, "sites": [["Rb", "8c", 0.25, 0.25, 0.25], ["Mn", "4a", 0, 0, 0], ["F", "24e", 0.214, 0, 0]], "relaxed_in": "r²SCAN+U (U = 1.7 eV on Mn)", "starting_structure": "a measured one from the Crystallography Open Database"}, "values": {"highest_mode_slope_cm-1_per_GPa": 3.7, "highest_mode_gruneisen_parameter": 0.13, "least_gruneisen_parameter_of_modes_from_50_cm-1": 0.12, "modes": [{"frequency_cm-1": 80, "symmetry": "T1g", "allowed_in": "neither Raman nor infrared", "gruneisen_parameter": 4.8, "slope_cm-1_per_GPa": 18.2, "kinetic_energy_and_motion": "F 100%; turns MnF₆ groups"}, {"frequency_cm-1": 83, "symmetry": "T2g", "allowed_in": "Raman", "gruneisen_parameter": 2.3, "slope_cm-1_per_GPa": 9.0, "kinetic_energy_and_motion": "Rb 100%"}, {"frequency_cm-1": 100, "symmetry": "T1u", "allowed_in": "infrared", "gruneisen_parameter": 3.0, "slope_cm-1_per_GPa": 14.3, "kinetic_energy_and_motion": "Rb 50%, F 34%, Mn 16%"}, {"frequency_cm-1": 224, "symmetry": "T2u", "allowed_in": "neither Raman nor infrared", "gruneisen_parameter": 0.67, "slope_cm-1_per_GPa": 7.1, "kinetic_energy_and_motion": "F 100%; bends MnF₆ groups"}, {"frequency_cm-1": 297, "symmetry": "T2g", "allowed_in": "Raman", "gruneisen_parameter": 0.37, "slope_cm-1_per_GPa": 5.2, "kinetic_energy_and_motion": "F 100%; bends MnF₆ groups"}, {"frequency_cm-1": 328, "symmetry": "T1u", "allowed_in": "infrared", "gruneisen_parameter": 0.17, "slope_cm-1_per_GPa": 2.7, "kinetic_energy_and_motion": "F 79%, Mn 21%; bends MnF₆ groups"}, {"frequency_cm-1": 503, "symmetry": "Eg", "allowed_in": "Raman", "gruneisen_parameter": 0.14, "slope_cm-1_per_GPa": 3.3, "kinetic_energy_and_motion": "F 100%; stretches Mn–F antisymmetrically"}, {"frequency_cm-1": 591, "symmetry": "A1g", "allowed_in": "Raman", "gruneisen_parameter": 0.12, "slope_cm-1_per_GPa": 3.4, "kinetic_energy_and_motion": "F 100%; stretches Mn–F symmetrically"}, {"frequency_cm-1": 623, "symmetry": "T1u", "allowed_in": "infrared", "gruneisen_parameter": 0.13, "slope_cm-1_per_GPa": 3.7, "kinetic_energy_and_motion": "F 54%, Mn 46%; stretches Mn–F antisymmetrically"}], "bulk_modulus_GPa": 21}, "ground_state": {"method": "r²SCAN+U", "program": "dft", "energy_above_hull_meV_per_atom": 0, "magnetic_order": "ferromagnetic", "kind_of_order_is_decided_in_this_method": false}, "notes_on_the_results": {"notes": ["A separate calculation of its harmonic spectrum, by frozen waves, found no imaginary mode at its own wavevectors.", "The remaining notes are on the crystal's structure and ground state.", "The magnetic order is undecided, since the lowest states are too close to rank with confidence.", "The gap depends on the order: in r²SCAN+U and on the same k-points, another state, with opposed spins and no net moment, has a gap that is 0.06 eV wider."]}, "run_times": {"this_property": ["r²SCAN+U relaxation in a fixed cell, 3 runs (9 atoms, 7×7×7 k-mesh, spin-polarised): from 7 s (1 step) to 15 s (3 steps) on 16 vCPUs (AMD EPYC), summing to 30 s.", "r²SCAN+U finite-difference Γ-point phonons with their ground state, 3 runs (9 atoms, 4×4×4 k-mesh, spin-polarised): 21 to 39 s each on 16 vCPUs, summing to 94 s.", "Together these used 33 vCPU-minutes."]}}